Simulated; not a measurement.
{"material": "amorphous Ge₃₁Si₁₃In₁₂Se₄₄", "nominal_atomic_percent": {"Ge": 31.0, "In": 12.0, "Se": 44.0, "Si": 13.0}, "how_its_cells_were_made": "A learned potential (a NEP) cooled 6 melts of about 100 atoms (starting temperature 1200 K) at 0.7 K/ps, under 0.3 GPa, and another, PET-MAD, annealed them. VASP, in r²SCAN+rVV10 without spin, then relaxed each glass's atoms and volume at 0 K. The melts were cooled under a load, which was chosen to bring six trial glasses near their measured densities. So fast a quench leaves more disorder than a real glass has, and the composition may really crystallise or unmix.", "cells": 6, "density": {"method": "The volume that VASP's r²SCAN+rVV10 gave after the learned potential's quench.", "known_error": "It was about 4% under the measured density in 32 chalcogenide glasses and films.", "g_per_cm3": 4.73}, "thermal_conductivity": {"method": "Calculated by the harmonic theory of Allen and Feldman, in r²SCAN+rVV10 without spin, by our plane-wave PAW DFT code. That relaxed each cell's atoms again at its volume, to 0.003 eV/Å, and found its force constants by perturbation theory, at 300 eV and Γ. They were interpolated to 4×4×4 wavevectors, with the long-ranged forces of the Born charges. Those forces are left out in cells 2, 3 and 4, and the levels there are smeared by 0.05 eV. A mode's diffusivity sums its couplings to the others by the heat flux, and we gave that sum's delta function a Gaussian's standard deviation of 0.42 to 0.45 meV, which is four spacings of the lower half of the modes. The modes have Bose–Einstein statistics, and the structure is frozen at every temperature. Anharmonicity, the long free paths of sound waves, any electrons' heat and a film's interfaces are left out.", "known_error": "It usually reads low, and it failed its check on changes. For about 35 chalcogenide glasses and films at room temperature, it gave a median of about 0.75 of the measured value, and 0.6 to 1.15 for eight in ten. Most bulk selenides read about 0.7, as did Ge₂Sb₂Te₅, the best-measured film, while one laboratory's films and two Te-rich glasses mostly read high. It followed the changes among bulk Ge–Ga–Se glasses, but among like tellurides it did worse than assuming none. Other temperatures are unchecked, and many such glasses soften or crystallise below 600 K.", "numerical_tests": "In tests on about ten chalcogenide cells, another k-point moved the value at 300 K by up to 4%, and the recommended 500 eV by about 1% at most. Leaving out the Born charges' forces lowered it by 2 to 6%. VASP's force constants, with our own sum, gave 7% more in one cell. Twice the atoms moved GeSe₂'s by −1 ± 3%.", "at_300_k_w_per_m_k": 0.206, "its_standard_error_over_the_cells": 0.004, "by_cell_at_300_k_w_per_m_k": {"1": 0.213, "2": 0.193, "3": 0.201, "4": 0.203, "5": 0.217, "6": 0.206}, "thermal_diffusivity_at_300_k_mm2_per_s": 0.14, "by_temperature_w_per_m_k": {"100 K": 0.181, "150 K": 0.195, "200 K": 0.201, "250 K": 0.204, "300 K": 0.206, "400 K": 0.207, "500 K": 0.208, "600 K": 0.209}, "notes_on_the_results": {"cautions": ["Cell 3: Its response to a field was very uneven, or off by over 10% by the program's estimate, so it was run again without the field.", "Cell 4: Its response to a field was very uneven, or off by over 10% by the program's estimate, so it was run again without the field."]}}, "minimum_thermal_conductivity": {"method": "Cahill and Pohl's formula, for comparison, with the speeds of sound from Voigt's averages of VASP's r²SCAN+rVV10 elastic constants. For those a learned potential proposed how the ions follow a strain.", "known_error": "It reads high. For about 35 chalcogenides, the value at 300 K was a median 1.3 times the measured one, and 1.1 to 2.1 for eight in ten. Such cells' Young's moduli average about 14% under the measured ones, so the speeds are probably a little low.", "longitudinal_and_transverse_speeds_km_per_s": [3.12, 1.72], "at_300_k_w_per_m_k": 0.4, "at_high_temperature_w_per_m_k": 0.41}, "thermodynamics": {"method": "Our harmonic sums over the same r²SCAN+rVV10 modes of our DFT code, at constant volume.", "known_error": "They weren't checked against measurements. They leave out anharmonicity, expansion, the glass transition and the configurational entropy.", "heat_capacity_j_per_g_k": {"100 K": 0.22, "150 K": 0.265, "200 K": 0.289, "250 K": 0.303, "300 K": 0.312, "400 K": 0.321, "500 K": 0.325, "600 K": 0.328}, "vibrational_entropy_at_300_k_j_per_k_and_mole_of_atoms": 38.4, "zero_point_energy_mev_per_atom": 30.3}, "vibrations": {"method": "Our sums over the same harmonic r²SCAN+rVV10 modes and Allen–Feldman diffusivities of our DFT code, with the cells pooled. A participation ratio is 1 where all atoms share a mode's energy equally.", "known_error": "They weren't checked against measurements. In four cells of various glasses, VASP's wavenumbers agreed within about 5 cm⁻¹ (root mean square). So small a cell describes the lowest band poorly, and overstates a localised mode's participation ratio.", "columns": ["per cent of the modes", "their mean diffusivity in mm²/s", "per cent of the conductivity at 300 K", "their mean participation ratio at Γ", "per cent of the infrared intensity at Γ, by the Born charges of cells 1, 5 and 6"], "by_wavenumber_per_cm": {"0 to 50": [11.9, 0.352, 32.1, 0.3, 2.5], "50 to 100": [25.9, 0.209, 41.1, 0.43, 10.4], "100 to 150": [17.6, 0.115, 15.1, 0.35, 13.1], "150 to 200": [13.5, 0.077, 7.6, 0.26, 16.9], "200 to 250": [12.7, 0.035, 3.2, 0.17, 14.1], "250 to 300": [5.9, 0.013, 0.5, 0.08, 5.8], "300 to 350": [1.3, 0.003, 0.0, 0.03, 0.9], "350 to 400": [5.0, 0.009, 0.3, 0.04, 15.2], "400 to 450": [4.8, 0.009, 0.2, 0.03, 14.5], "450 to 500": [1.1, 0.003, 0.0, 0.03, 6.3], "500 to 550": [0.3, 0.0, 0.0, 0.02, 0.2]}}, "dielectric_response": {"method": "Perturbation theory in r²SCAN+rVV10 by our DFT code, on one shifted k-point, with the ions' part from the harmonic modes at Γ. One soft mode can dominate that part in a cell, so these are medians over cells 1, 5 and 6.", "known_error": "These weren't checked against measurements, and defect levels in a quenched cell's gap can inflate them. In 99 chalcogenide cells the electronic constant was a median 6% above that of a method in VASP, and the static one 9%. In cells 1, 5 and 6, the program warned that the k-points may be too few for this response.", "electronic_dielectric_constant": 12.1, "static_dielectric_constant": 21.9, "mean_born_charges_e": {"Ge": 1.17, "In": 2.7, "Se": -2.09, "Si": 1.82}}, "run_times": ["r²SCAN+rVV10 relaxation, perturbation theory with a field and Allen–Feldman sums in our DFT code, 5 runs (100 atoms): 830 to 995 s each on 16 vCPUs (AMD EPYC).", "r²SCAN+rVV10 relaxation, perturbation theory and Allen–Feldman sums in our DFT code, 3 runs (100 atoms): 724 to 1,230 s each on 16 vCPUs (AMD EPYC)."]}